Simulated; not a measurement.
{"formula": "YTe3", "space_group": "Cmcm", "property": "relaxed structure and ground state", "method": {"name": "r²SCAN", "program": "dft", "spin_orbit_shift_from": {"band gap": "r²SCAN+SOC", "formation energy": "r²SCAN+SOC"}, "in_general": "The crystal is relaxed with density functional theory in a plane-wave PAW code, using r²SCAN, a meta-GGA functional, with spin. DFT starts from a learned potential's guess (PET-MAD or PET-OMat) where that lies near the starting structure, and from the starting structure too where the guess goes far. A few collinear magnetic orders are tried wherever a moment survives, and the relaxation keeps the starting symmetry unless such an order lowers it. All this is at 0 K, for perfectly ordered crystals, without zero-point energy, spin–orbit coupling, a Hubbard U or long-range dispersion forces."}, "values": {"volume_Å3_per_atom": 30.92, "density_g_per_cm3": 6.33, "formation_energy_eV_per_atom": -1.059, "cohesive_energy_eV_per_atom": 3.79, "band_gap_eV": 0.0, "formation_energy_with_spin_orbit_eV_per_atom": -1.052, "band_gap_with_spin_orbit_eV": 0.0, "magnetic_order": "none"}, "structure": {"cell": {"a": 4.301, "b": 26.315, "c": 4.372}, "sites": [["Y", "4c", 0, 0.1716, 0.25], ["Te", "4c", 0, 0.2934, 0.25], ["Te", "4c", 0, 0.5757, 0.25], ["Te", "4c", 0, 0.9243, 0.25]], "relaxed_in": "r²SCAN", "starting_structure": "a calculated one from the Materials Project", "before_relaxation": {"space_group": "Cmcm", "cell": {"a": 4.337, "b": 26.363, "c": 4.338}, "sites": [["Y", "4c", 0, 0.1716, 0.25], ["Te", "4c", 0, 0.2932, 0.25], ["Te", "4c", 0, 0.5756, 0.25], ["Te", "4c", 0, 0.9244, 0.25]]}}, "notes_on_the_results": {"notes": ["Relaxed YTe₃: space group Cmcm, 8 atoms in the primitive cell, 30.92 Å³ per atom, 6.33 g/cm³", "Neighbours: Y has 9 Te at 3.20 to 3.34 Å. Te1 has 5 Y (4 at 3.20 and 1 at 3.21 Å). Te2 has 4 Te at 3.07 Å and 2 Y at 3.31 Å. Te3 has 4 Te at 3.07 Å and 2 Y at 3.34 Å.", "The strongest bonds, judged by their lengths, form layers, and the shortest contact between those is Te–Te at 4.53 Å.", "Formation energy: −1.059 eV per atom, from hcp Y (space group P6_3/mmc, ferromagnetic in r²SCAN, unlike the real metal; the moments lower it by about 40 meV per atom) and trigonal Te (space group P3_121).", "Magnetism: no moments. No lower state came from starting with parallel spins.", "Band gap (r²SCAN): none, so it is a metal. The density of states at the Fermi level, averaged over about 0.1 eV, is 0.20 per eV per atom.", "In r²SCAN it is a metal with spin–orbit coupling and without it. The coupling raises the density of states at the Fermi level by 0.01 per eV per atom, to 0.21.", "In r²SCAN the coupling raises the formation energy by 0.007 eV per atom, to −1.052."]}, "run_times": {"this_calculation": ["r²SCAN single point, 4 runs (8 atoms): from 7 s (140 k-points, light settings) to 9 s (140 k-points, spin-polarised, light settings) on 4 vCPUs (AMD EPYC), summing to 32 s.", "r²SCAN relaxation, 2 runs (8 atoms): 14 s (144 k-points, 7 steps) and 16 s (480 k-points, 6 steps) on 16 vCPUs (AMD EPYC).", "r²SCAN single point with band energies (8 atoms, 243 k-points, bands at 182 k-points): 16 s on 16 vCPUs (AMD EPYC).", "r²SCAN single point with density of states (8 atoms, 100 k-points, 800-point k-mesh for the density of states): 16 s on 16 vCPUs (Intel Xeon).", "r²SCAN+SOC single point with density of states (8 atoms, 100 k-points, 800-point k-mesh for the density of states): 24 s on 16 vCPUs (AMD EPYC).", "Together these used 25 vCPU-minutes."]}}